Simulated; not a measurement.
{"formula": "Pd2ZrIn", "space_group": "Fm-3m", "property": "plasma frequency and Fermi velocity", "method": {"name": "r²SCAN", "program": "The DFT code and BoltzTraP2 26.3.1", "known_error": "In our tests on 28 metals, its plasma frequencies missed the measured ones by 13% in the median and were mostly too high, most of all in the magnets Fe and FeSn, at 1.7 and 2.6 times the measured."}, "notes": ["BoltzTraP2 interpolated the bands from 256 irreducible k-points. The sums over the Fermi surface are at 300 K, without spin–orbit coupling. The plasma frequency is Drude's, unscreened. All electrons are taken to have one mean free path λ, which isn't calculated. Correlations that make electrons heavier are left out."], "values": {"plasma_frequency_eV": 4.42, "rms_fermi_velocity_1e5_m_per_s": 4.51, "resistivity_times_mean_free_path_1e-16_ohm_m2": 12.0}, "structure": {"cell": {"a": 6.581}, "sites": [["Pd", "8c", 0.25, 0.25, 0.25], ["Zr", "4a", 0, 0, 0], ["In", "4b", 0.5, 0.5, 0.5]], "relaxed_in": "r²SCAN", "starting_structure": "a calculated one from the Materials Cloud three-dimensional crystals database, as copied in the data set Massive Atomic Diversity"}, "ground_state": {"method": "r²SCAN", "program": "dft", "energy_above_hull_meV_per_atom": 0, "magnetic_order": "none"}, "run_times": {"this_property": ["r²SCAN single point with band energies, 5 runs (4 atoms, 9×9×9 k-mesh): from 2 s (bands at 45 k-points) to 6 s (bands at 320 k-points) on 4 vCPUs (AMD EPYC), summing to 21 s.", "BoltzTraP2, band interpolation and Boltzmann transport, 3 runs (4 atoms, 4 bands): from 3 s (104 irreducible k-points) to 4 s (256 irreducible k-points) on 4 vCPUs (AMD EPYC), summing to 11 s.", "Together these used 2.1 vCPU-minutes."]}}